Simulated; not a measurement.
{"formula": "Sc6CoZn5", "space_group": "Cmmm", "property": "electric field gradients and quadrupole couplings", "method": {"name": "r²SCAN", "program": "dft", "known_error": "In our tests on 74 crystals, none a known magnet or with a U, 83 quadrupole couplings lay typically 10% from the measured ones, but small ones can be far off, and in four salts with nearly degenerate d orbitals Fe's Mössbauer splittings were mostly 1.6 to 3 times too large."}, "notes": ["The gradients are for atoms at rest. Vzz is the tensor's principal value of largest size. A coupling is the size of eQVzz/h, for the isotope's tabulated quadrupole moment Q (Stone, IAEA, INDC(NDS)-0833, 2021). A site's number counts its element's sites in the structure's order.", "The gradients are those of the magnetic state, whose order, uneven filling of the orbitals or slight distortion can give a site a gradient or an asymmetry that the structure's symmetry forbids. Where it makes a site's atoms differ, the largest is given. An NQR line leaves out the hyperfine field of that order, which would split it.", "The remaining notes are on the crystal's structure and ground state.", "r²SCAN puts the magnetic metals Cr, Fe and Co too low in energy beside many of their compounds, so one that has been made can seem unstable, most of all where that element is among its competing phases.", "r²SCAN can give a metal moments that are too large, or that the real one lacks, and can choose the wrong order."], "caution": "Some of these results are doubtful; see the notes after them.", "structure": {"cell": {"a": 4.656, "b": 13.963, "c": 6.652}, "sites": [["Sc", "4k", 0, 0, 0.2401], ["Sc", "8n", 0, 0.3376, 0.244], ["Co", "2b", 0.5, 0, 0], ["Zn", "2c", 0.5, 0, 0.5], ["Zn", "4i", 0, 0.1679, 0], ["Zn", "4j", 0, 0.168, 0.5]], "relaxed_in": "r²SCAN", "starting_structure": "a calculated one from the Alexandria database"}, "values": {"sites": {"Sc1": {"Vzz_1e21_V_per_m2": -0.8, "asymmetry": 0.75, "Vzz_axis": "along a", "isotope": "45Sc", "quadrupole_coupling_size_MHz": 4.24, "highest_NQR_line_MHz": 0.854}, "Sc2": {"Vzz_1e21_V_per_m2": -0.54, "asymmetry": 0.95, "Vzz_axis": "along its bonds to Co and Zn", "isotope": "45Sc", "quadrupole_coupling_size_MHz": 2.88, "highest_NQR_line_MHz": 0.557}, "Co": {"Vzz_1e21_V_per_m2": -0.33, "asymmetry": 0.96, "isotope": "59Co", "quadrupole_coupling_size_MHz": 3.36, "highest_NQR_line_MHz": 0.649}, "Zn1": {"Vzz_1e21_V_per_m2": -1.22, "asymmetry": 0.51, "isotope": "67Zn", "quadrupole_coupling_size_MHz": 3.6, "highest_NQR_line_MHz": 1.03}, "Zn2": {"Vzz_1e21_V_per_m2": 0.52, "asymmetry": 0.91, "isotope": "67Zn", "quadrupole_coupling_size_MHz": 1.55, "highest_NQR_line_MHz": 0.415}, "Zn3": {"Vzz_1e21_V_per_m2": -0.41, "asymmetry": 0.43, "isotope": "67Zn", "quadrupole_coupling_size_MHz": 1.22, "highest_NQR_line_MHz": 0.353}}}, "ground_state": {"method": "r²SCAN", "program": "dft", "energy_above_hull_meV_per_atom": 7, "magnetic_order": "antiferromagnetic"}, "notes_on_the_results": {"notes": ["At Co, Zn1, Zn2 and Zn3, a coarser mesh of k-points may change the gradient by up to a quarter, or by 0.04 × 10²¹ V/m² where it is small.", "Where the asymmetry is near 1, Vzz's sign and axis say little."]}, "run_times": {"this_property": ["r²SCAN single point with electric field gradients, 2 runs (24 atoms, spin-polarised): 83 s (216 k-points) and 2.3 min (450 k-points) on 16 vCPUs (AMD EPYC)."]}}